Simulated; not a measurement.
{"material": "amorphous SiO₂/largely crystalline HfO₂ with an oxide layer of 75% La and 25% Mg", "family": "dipole layers between amorphous silica and largely crystalline hafnia", "design": {"dopant": "La", "codopant": "Mg", "share": 25}, "added_cations_1e14_per_cm2": {"La": 5.44, "Mg": 1.81}, "method": "Learned potentials made this structure. NEP89 quenched the two films, and PET-MAD relaxed them, and then, with every mass set to 25 u, melted the middle of the stack at 5000 K, held it at 3200 K for 4.5 ps, cooled it to 1400 K in 9 ps and then to 100 K, and relaxed it. r²SCAN at 500 eV (PAW, Γ point, dipole correction) then relaxed it for up to 12 steps, towards 0.12 eV/Å. Atoms tagged 0 stayed where the potentials put them, and those tagged 2 moved as one body. The undoped stacks' and crystalline oxides' values were calculated beforehand in the DFT code, with the same PAW files. A threshold shift is the vacuum step of a blank, which is the same stack with a layer of HfO₂, less this stack's.", "check_against_measurements": "This method missed its check: for six elements, differences between mean shifts were 0.32 V off, where 0.25 was allowed and predicting no change gives 0.44. That supports a large change's direction, and not its size. The other quantities are unchecked.", "limits": "There is no silicon channel, gate metal or fixed charge, and the layer was put at the interface by hand. The potentials have no explicit long-range electrostatics. PET-MAD's energies favour large dipoles more than r²SCAN's do, so it probably exaggerates differences between layers. The slab's free faces can set its gap. The melt's height is fixed by an assumed volume for each oxide, which the added thickness mostly repeats.", "note": "This is one small glass. Its step scatters from glass to glass by 0.6 to 1.2 V, depending on the layer, so only the mean of many is a prediction. A state's shares are as the DFT code divides it among the atoms, and another division would give other shares.", "zero_of_the_shifts": "The blank only adds HfO₂ to HfO₂, which should shift nothing, yet its vacuum step lies 0.26 ± 0.05 V from that of the stack with no layer, for an unknown cause. So the zero of these shifts is unsure by about that much, and those from the blank were mostly more negative than the measured ones.", "threshold_shift_of_all_cells_V": {"mean": -0.544, "standard_error": 0.069, "cells": 126, "mean_from_the_stack_with_no_layer": -0.279}, "r2SCAN": {"vacuum_step_hafnia_less_silica_eV": -2.463, "slab_gap_eV": 2.792, "highest_filled_state_shares": {"O": 0.95, "Si": 0.04, "Hf": 0.0, "La": 0.0, "Mg": 0.01}, "lowest_empty_state_shares": {"O": 0.41, "Si": 0.0, "Hf": 0.59, "La": 0.0, "Mg": 0.0}, "threshold_shift_V": 0.874, "largest_force_left_eV_per_angstrom": 0.197, "dopants": {"La": {"effective_coordination_number": 5.03, "oxygen_bond_angstrom": 2.428, "share_of_its_oxygens_on_Si": 0.44, "share_of_its_oxygens_on_Hf": 0.64}, "Mg": {"effective_coordination_number": 4.92, "oxygen_bond_angstrom": 2.035, "share_of_its_oxygens_on_Si": 1.0, "share_of_its_oxygens_on_Hf": 0.33}}, "Si_O_Si_bridges": 40, "oxygens_on_one_Si": 16, "O_O_bonds": 0}, "structure_from_the_learned_potentials": {"cell_angstrom": [10.5, 10.5, 29.0], "elements": "O Si O O Si O O O O O O O Si Si O O Si Si O O Si O O O O O O Si Si O Si Si O Si Si Si O Si O O O Si Si O O O O O Si Si O O Si Si O O O O O O Si O O O O Si O O O O Si O O O O Hf O O Hf O O O O O O O Hf O O O O O O Hf O O O O Hf O O O Hf Hf O O Hf Hf O O O O O O O O Hf O Hf O Hf Hf O Hf O Hf O Hf O Hf Hf O Hf O O Hf O Hf Hf O O Hf O Hf O La La O O O La O O La O Mg O La O Mg La O O", "tags": "1110101000100111000001001001111110110001010111110001001000010100101100101222221122111122212121221122121111222111111212221222212121112121222112111111111111111111111", "positions_angstrom": [[1.59, 2.707, 11.928], [4.732, 8.353, 11.873], [7.484, 0.802, 14.167], [10.174, 3.996, 5.171], [4.466, 1.518, 11.084], [6.128, 1.006, 5.648], [4.015, 2.873, 10.297], [4.032, 7.667, 8.272], [0.287, 7.834, 7.486], [8.171, 8.088, 7.836], [2.473, 4.805, 10.456], [9.475, 1.37, 5.562], [5.433, 10.312, 6.543], [3.706, 4.264, 9.524], [9.42, 9.254, 9.854], [8.138, 1.162, 9.28], [9.619, 8.668, 8.236], [2.504, 10.096, 6.804], [2.319, 4.42, 5.549], [2.261, 8.677, 6.002], [0.765, 8.012, 5.942], [6.935, 6.948, 9.92], [1.303, 0.606, 6.431], [10.314, 9.224, 5.331], [10.274, 1.224, 10.74], [5.412, 8.695, 6.225], [7.575, 3.194, 5.472], [0.553, 1.505, 12.174], [6.717, 8.178, 13.99], [5.063, 5.132, 9.676], [9.545, 8.226, 15.112], [7.028, 1.363, 12.698], [10.105, 4.142, 9.775], [4.936, 7.294, 6.968], [5.936, 5.955, 10.75], [2.052, 4.302, 11.972], [6.409, 2.52, 7.775], [6.594, 1.3, 8.836], [6.242, 6.45, 7.415], [0.71, 5.046, 12.566], [8.523, 5.543, 8.394], [9.0, 0.297, 10.332], [10.264, 0.127, 6.215], [5.771, 1.187, 10.175], [0.801, 0.003, 12.75], [6.154, 8.793, 12.563], [4.872, 6.731, 11.694], [8.067, 0.368, 11.762], [9.132, 2.937, 5.879], [0.816, 5.0, 5.803], [6.099, 10.469, 8.026], [2.096, 8.208, 10.326], [6.217, 2.586, 6.15], [9.75, 4.507, 8.268], [5.922, 8.988, 15.16], [9.269, 3.171, 7.483], [0.504, 5.069, 7.401], [4.152, 6.164, 6.091], [0.719, 6.55, 5.238], [4.539, 8.984, 10.38], [3.755, 4.588, 6.322], [9.969, 2.057, 13.287], [2.544, 9.824, 8.396], [3.454, 4.271, 7.886], [3.533, 8.688, 12.917], [7.463, 6.754, 8.408], [3.175, 4.527, 13.125], [10.052, 9.796, 15.33], [3.888, 0.28, 6.402], [4.923, 3.544, 5.823], [3.256, 8.642, 9.344], [9.679, 10.195, 7.678], [1.85, 0.406, 19.343], [2.716, 2.436, 21.809], [10.49, 2.428, 22.004], [4.12, 7.677, 22.3], [2.748, 0.679, 23.76], [8.0, 0.68, 23.761], [5.908, 2.384, 19.862], [7.03, 3.694, 15.505], [10.484, 5.924, 22.008], [7.994, 4.179, 23.775], [3.275, 4.398, 16.092], [4.632, 4.181, 20.217], [4.929, 2.497, 18.11], [9.904, 4.062, 15.535], [9.367, 4.175, 22.3], [2.744, 4.176, 23.77], [0.309, 0.673, 23.819], [10.214, 6.133, 18.091], [2.707, 5.922, 21.812], [8.797, 1.475, 16.331], [7.957, 5.922, 21.814], [6.051, 5.698, 19.842], [7.967, 2.438, 21.814], [10.491, 9.423, 22.001], [2.455, 2.743, 18.679], [1.893, 7.895, 19.565], [1.458, 2.427, 23.392], [7.997, 7.675, 23.765], [10.135, 9.462, 18.19], [5.555, 7.682, 23.829], [0.015, 0.524, 16.991], [5.736, 9.574, 19.774], [2.989, 7.674, 16.544], [10.448, 4.176, 20.1], [4.12, 4.179, 22.299], [6.709, 2.43, 23.396], [5.236, 9.427, 22.008], [4.978, 7.594, 20.173], [6.81, 0.758, 19.187], [7.655, 6.19, 18.784], [9.832, 7.708, 20.197], [4.94, 5.88, 18.17], [2.402, 5.584, 18.726], [0.305, 7.676, 23.824], [3.51, 7.423, 18.38], [5.56, 0.679, 23.822], [9.372, 7.673, 22.297], [5.553, 4.179, 23.828], [3.449, 0.93, 18.078], [4.126, 0.68, 22.296], [2.745, 7.675, 23.767], [6.704, 5.928, 23.4], [5.241, 2.431, 22.007], [3.702, 4.193, 17.945], [5.233, 5.93, 22.013], [0.656, 9.474, 19.962], [2.714, 9.426, 21.811], [0.752, 6.06, 19.744], [8.744, 7.752, 18.319], [4.244, 9.424, 18.43], [1.457, 9.423, 23.392], [4.46, 0.754, 20.21], [7.966, 9.426, 21.812], [0.831, 2.267, 19.842], [0.303, 4.174, 23.826], [9.377, 0.675, 22.294], [6.707, 9.427, 23.394], [10.036, 0.693, 20.334], [8.38, 8.531, 13.919], [1.453, 5.923, 23.396], [1.963, 0.514, 16.649], [8.584, 2.742, 14.795], [6.847, 5.049, 11.704], [3.426, 9.427, 15.183], [9.156, 4.366, 11.684], [0.23, 7.265, 14.704], [4.563, 0.548, 16.386], [6.463, 6.608, 14.162], [1.392, 5.306, 14.949], [7.584, 2.905, 12.837], [3.239, 0.602, 11.36], [5.555, 4.614, 13.865], [10.347, 2.228, 18.152], [9.302, 10.406, 13.526], [7.074, 8.849, 18.475], [6.748, 0.122, 16.583], [8.646, 7.784, 16.365], [2.164, 9.539, 11.726], [8.851, 4.173, 17.815], [5.412, 1.589, 12.509], [7.134, 3.886, 19.493]]}, "structure_after_r2SCAN": {"cell_angstrom": [10.5, 10.5, 29.0], "elements": "O Si O O Si O O O O O O O Si Si O O Si Si O O Si O O O O O O Si Si O Si Si O Si Si Si O Si O O O Si Si O O O O O Si Si O O Si Si O O O O O O Si O O O O Si O O O O Si O O O O Hf O O Hf O O O O O O O Hf O O O O O O Hf O O O O Hf O O O Hf Hf O O Hf Hf O O O O O O O O Hf O Hf O Hf Hf O Hf O Hf O Hf O Hf Hf O Hf O O Hf O Hf Hf O O Hf O Hf O La La O O O La O O La O Mg O La O Mg La O O", "tags": "1110101000100111000001001001111110110001010111110001001000010100101100101222221122111122212121221122121111222111111212221222212121112121222112111111111111111111111", "positions_angstrom": [[1.698, 2.674, 11.791], [4.821, 8.354, 11.787], [7.653, 0.98, 14.059], [10.174, 3.996, 5.171], [4.63, 1.648, 11.177], [6.128, 1.006, 5.648], [4.062, 2.876, 10.27], [4.032, 7.667, 8.272], [0.287, 7.834, 7.486], [8.171, 8.088, 7.836], [2.493, 4.818, 10.403], [9.475, 1.37, 5.562], [5.433, 10.312, 6.543], [3.719, 4.259, 9.492], [9.433, 9.243, 9.844], [8.157, 1.155, 9.205], [9.619, 8.668, 8.236], [2.504, 10.096, 6.804], [2.319, 4.42, 5.549], [2.261, 8.677, 6.002], [0.765, 8.012, 5.942], [7.006, 6.853, 9.967], [1.303, 0.606, 6.431], [10.314, 9.224, 5.331], [10.368, 1.233, 10.605], [5.412, 8.695, 6.225], [7.575, 3.194, 5.472], [0.663, 1.477, 12.034], [6.904, 8.167, 13.806], [5.063, 5.146, 9.578], [9.733, 8.256, 14.903], [7.297, 1.605, 12.593], [10.063, 4.197, 9.806], [4.936, 7.294, 6.968], [5.891, 5.89, 10.716], [2.074, 4.266, 11.893], [6.409, 2.52, 7.775], [6.594, 1.3, 8.836], [6.242, 6.45, 7.415], [0.746, 5.006, 12.516], [8.523, 5.543, 8.394], [9.07, 0.333, 10.241], [10.264, 0.127, 6.215], [5.831, 1.179, 10.206], [0.906, -0.058, 12.521], [6.279, 8.765, 12.399], [4.865, 6.743, 11.611], [8.177, 0.482, 11.686], [9.132, 2.937, 5.879], [0.816, 5.0, 5.803], [6.099, 10.469, 8.026], [2.099, 8.201, 10.318], [6.217, 2.586, 6.15], [9.75, 4.507, 8.268], [6.132, 8.972, 14.99], [9.269, 3.171, 7.483], [0.504, 5.069, 7.401], [4.152, 6.164, 6.091], [0.719, 6.55, 5.238], [4.508, 9.041, 10.345], [3.755, 4.588, 6.322], [10.232, 1.892, 13.314], [2.544, 9.824, 8.396], [3.454, 4.271, 7.886], [3.652, 8.634, 12.876], [7.463, 6.754, 8.408], [3.217, 4.512, 13.036], [10.247, 9.809, 15.153], [3.888, 0.28, 6.402], [4.923, 3.544, 5.823], [3.238, 8.626, 9.316], [9.679, 10.195, 7.678], [2.166, 0.46, 19.147], [3.052, 2.485, 21.594], [10.827, 2.477, 21.789], [4.457, 7.726, 22.084], [3.085, 0.728, 23.545], [8.336, 0.729, 23.545], [6.201, 2.429, 19.642], [7.476, 3.869, 15.49], [10.82, 5.973, 21.793], [8.33, 4.228, 23.56], [3.817, 4.492, 15.842], [4.917, 4.238, 20.002], [5.231, 2.57, 17.904], [10.315, 4.06, 15.427], [9.703, 4.224, 22.084], [3.08, 4.225, 23.554], [0.646, 0.722, 23.604], [10.503, 6.194, 17.864], [3.044, 5.971, 21.597], [9.052, 1.516, 16.174], [8.294, 5.971, 21.599], [6.35, 5.757, 19.628], [8.303, 2.487, 21.598], [10.827, 9.472, 21.785], [2.744, 2.806, 18.41], [2.188, 7.941, 19.343], [1.794, 2.476, 23.176], [8.333, 7.724, 23.55], [10.421, 9.518, 17.972], [5.892, 7.731, 23.614], [0.275, 0.566, 16.754], [5.999, 9.615, 19.547], [3.216, 7.69, 16.326], [10.766, 4.228, 19.903], [4.456, 4.228, 22.084], [7.045, 2.479, 23.181], [5.573, 9.476, 21.792], [5.247, 7.65, 19.981], [7.07, 0.806, 18.94], [7.944, 6.237, 18.574], [10.138, 7.755, 19.986], [5.246, 5.956, 17.971], [2.688, 5.63, 18.46], [0.642, 7.725, 23.609], [3.791, 7.473, 18.14], [5.896, 0.728, 23.606], [9.708, 7.722, 22.081], [5.889, 4.228, 23.613], [3.738, 1.008, 17.838], [4.462, 0.729, 22.08], [3.081, 7.724, 23.551], [7.04, 5.977, 23.184], [5.578, 2.48, 21.791], [4.037, 4.259, 17.737], [5.57, 5.979, 21.798], [0.955, 9.532, 19.728], [3.051, 9.475, 21.596], [1.047, 6.108, 19.495], [9.041, 7.799, 18.116], [4.547, 9.471, 18.165], [1.793, 9.472, 23.176], [4.76, 0.806, 20.005], [8.303, 9.475, 21.597], [1.128, 2.319, 19.596], [0.639, 4.223, 23.61], [9.713, 0.724, 22.079], [7.043, 9.476, 23.178], [10.34, 0.742, 20.121], [8.555, 8.576, 13.724], [1.789, 5.972, 23.18], [2.233, 0.573, 16.444], [8.943, 2.826, 14.646], [6.691, 4.906, 11.672], [3.664, 9.526, 15.008], [9.095, 5.022, 11.551], [0.397, 7.295, 14.454], [4.852, 0.671, 16.167], [6.757, 6.585, 13.953], [1.673, 5.411, 14.791], [8.032, 3.08, 12.715], [3.543, 0.666, 11.714], [5.653, 4.576, 13.964], [10.652, 2.257, 17.935], [9.467, 10.451, 13.376], [7.392, 8.885, 18.344], [7.039, 0.137, 16.358], [8.852, 7.827, 16.172], [2.357, 9.57, 11.673], [9.077, 4.241, 17.553], [5.701, 2.004, 12.468], [7.415, 3.945, 19.324]]}, "run_times": ["melt and quench of 2 cells with the learned potential PET-MAD, 64 runs (163 atoms): 2,056 to 5,463 s each on 4 vCPUs (AMD EPYC, Intel Xeon).", "r²SCAN relaxation, 126 runs (163 atoms): 130 to 1,142 s each on 16 vCPUs (AMD EPYC, Intel Xeon).", "HSE06 single point, 4 runs (163 atoms): 418 to 1,018 s each on 16 vCPUs (AMD EPYC, Intel Xeon)."]}